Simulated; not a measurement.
{"material": "amorphous Si₇₂B₂₈ oxide", "family": "silicate glasses and oxynitrides", "design": {"base": "Si", "second": "B", "second_percent": 28, "third": null, "third_percent": 0, "fourth": null, "fourth_percent": 0, "nitrogen": 0}, "nominal_atomic_percent": {"B": 9.79, "O": 65.03, "Si": 25.17}, "method": "One cell of this glass, which learned potentials quenched from the melt and DFT then relaxed. One cell's values scatter about the glass's. Springs kept the hot anions from pairing. So fast a quench leaves more disorder than a real glass has, and the composition may really crystallise or unmix. VASP then calculated the cells in r²SCAN+rVV10 at one k-point, without spin. A cell counts as relaxed if no force is over 0.15 eV/Å. A learned potential proposes how the ions follow a strain or a field, and directions in which it slides are pinned. That can leave one cell's modulus a fifth too high. The moduli are Voigt's averages, an upper bound. Neighbours are counted within 1.32 times the cation's usual distance to its three nearest anions, and their means are over the cations. The mean bond length averages each kind of bond's median. The formation energy is from the elements' crystals and molecules, whose runs had their own cutoff and k-meshes, with no correction. The electrons' responses are plain r²SCAN's. The spectrum is of independent electrons on a finer mesh, with the empty bands raised by HSE06's shift. Tauc's line is fitted where α is 30,000 to 200,000 per cm, and no gap is given where it ends well below the cells' lowest transitions. The index is at 633 nm, from ε∞ in a finite field, with that spectrum's dispersion.", "check_against_measurements": {"summary": "Against measurements on dense films and bulk glasses of oxides and oxynitrides, this method's mean error, and its root-mean-square error in a change, were: density 1% low and 5% (45 cases); Young's modulus 18% low and 21% (29 cases); index 1% high and 3% (34 cases); dielectric constant κ 3% low and 37% (76 cases); Tauc gap 13% low and 23% (31 cases, and 1 with no value). Over amorphous materials of all sorts, they were 1% high and 2% for 50 bond lengths, and 1% high and 13% for 53 coordination numbers. No formation energy or thermal conductivity was compared.", "properties": {"density": {"bar": "met", "least_change_taken_as_resolved": "12%"}, "Young's modulus": {"bar": "missed, with an error in a change of 21% (23% among films), against a bar of 11% and 64% for predicting no change", "least_change_taken_as_resolved": "26%"}, "refractive index": {"bar": "missed, with an error in a change of 4.1% among films, against a bar of 3.5% and 19% for predicting no change", "least_change_taken_as_resolved": "7%"}, "dielectric constant κ": {"bar": "missed, with an error in a change of 37% (45% among films), against a bar of 15% and 90% for predicting no change", "least_change_taken_as_resolved": "45%"}, "Tauc gap": {"bar": "missed, with an error in a change of 23%, against a bar of 9% and 39% for predicting no change", "least_change_taken_as_resolved": "26%"}, "mean bond length": {"bar": "missed, with an error in a change of 2.7% among films, against a bar of 2% and 22% for predicting no change", "least_change_taken_as_resolved": "4%"}, "mean coordination number": {"bar": "missed, with an error in a change of 13% (15% among films), against a bar of 10% and 69% for predicting no change", "least_change_taken_as_resolved": "17%"}}}, "atoms_in_the_cell": {"B": 10, "O": 67, "Si": 26}, "density_g_per_cm3": 2.14, "youngs_modulus_gpa": 46.108, "mean_coordination": 3.722, "mean_bond_length_angstrom": 1.562, "formation_energy_ev_per_atom": -2.864, "static_dielectric_constant": 3.64, "refractive_index": 1.462, "tauc_gap_ev": 8.437, "bulk_modulus_gpa": 25.281, "shear_modulus_gpa": 19.276, "electronic_dielectric_constant": 2.115, "hse06_gap_between_levels_at_gamma_ev": 7.292, "failures": [], "structure_from_the_learned_potential": {"cubic_cell_side_angstrom": 11.415, "positions_angstrom": {"B": [[7.467, 9.919, 1.743], [7.592, 10.142, 10.768], [1.412, 6.525, 5.242], [1.751, 9.185, 2.653], [9.21, 4.084, 3.891], [3.989, 11.315, 1.06], [6.84, 1.24, 4.597], [3.781, 2.6, 6.957], [7.853, 5.375, 0.059], [2.264, 1.044, 0.05]], "O": [[5.187, 8.039, 10.812], [6.173, 10.279, 6.563], [7.101, 6.423, 3.52], [11.263, 1.207, 2.336], [11.329, 6.091, 1.703], [9.747, 8.892, 5.788], [4.796, 0.567, 1.922], [7.138, 6.481, 0.426], [4.589, 5.738, 0.396], [7.203, 4.334, 10.878], [4.719, 3.528, 6.62], [7.566, 9.364, 0.498], [0.776, 10.111, 2.436], [10.691, 4.519, 6.905], [0.311, 6.84, 5.964], [6.494, 10.19, 9.963], [3.519, 5.765, 6.844], [6.156, 5.582, 5.892], [11.12, 3.579, 1.091], [8.708, 6.43, 5.533], [3.203, 1.27, 10.495], [9.836, 1.501, 0.197], [2.4, 3.061, 3.775], [1.985, 6.175, 0.051], [10.728, 11.063, 6.92], [2.384, 7.442, 5.007], [8.212, 0.222, 7.459], [3.089, 3.828, 10.686], [9.267, 4.636, 2.658], [7.716, 0.159, 4.738], [5.97, 8.328, 4.798], [1.128, 5.798, 8.199], [7.355, 11.283, 1.825], [0.817, 2.58, 5.878], [7.449, 9.106, 2.836], [2.538, 7.938, 8.001], [3.354, 2.526, 8.255], [0.88, 9.505, 5.546], [10.121, 1.085, 9.026], [9.767, 2.123, 6.614], [2.644, 0.224, 1.072], [1.732, 7.977, 2.006], [4.087, 9.783, 9.036], [5.42, 7.688, 2.054], [5.082, 8.076, 7.31], [6.291, 1.478, 5.853], [5.361, 2.709, 9.954], [6.503, 1.826, 3.432], [7.816, 1.9, 10.006], [1.581, 0.628, 4.216], [8.707, 10.844, 10.474], [10.585, 10.969, 4.283], [4.457, 10.354, 0.226], [1.043, 1.621, 11.407], [9.218, 5.332, 0.229], [3.539, 5.973, 9.396], [1.501, 5.244, 4.806], [6.554, 2.224, 0.875], [9.987, 6.961, 7.73], [8.024, 4.159, 4.59], [7.625, 8.168, 7.048], [2.716, 9.477, 3.612], [3.23, 1.789, 5.996], [3.346, 9.687, 6.292], [10.312, 3.515, 4.437], [2.421, 5.395, 2.41], [4.114, 4.963, 4.421]], "Si": [[3.757, 2.627, 9.816], [7.445, 5.641, 4.896], [11.186, 1.976, 0.923], [1.494, 6.436, 1.57], [3.298, 5.42, 10.885], [2.012, 1.997, 4.953], [11.224, 5.995, 7.257], [6.325, 1.1, 1.997], [2.367, 9.075, 5.151], [2.669, 6.329, 8.103], [4.643, 4.987, 5.961], [10.758, 3.21, 5.966], [5.601, 6.997, 0.576], [9.064, 7.636, 6.548], [6.734, 2.8, 10.788], [9.741, 0.781, 7.491], [3.763, 8.939, 7.688], [5.03, 9.579, 10.35], [10.252, 4.911, 1.402], [7.123, 0.117, 6.295], [10.81, 10.093, 5.631], [6.467, 7.895, 3.294], [2.647, 4.655, 3.813], [9.111, 0.98, 10.282], [6.246, 8.673, 6.37], [0.371, 0.031, 3.295]]}}, "structure_relaxed_by_dft": {"cubic_cell_side_angstrom": 11.401, "positions_angstrom": {"B": [[7.468, 9.9, 1.752], [7.588, 10.132, 10.759], [1.427, 6.521, 5.229], [1.755, 9.174, 2.642], [9.2, 4.08, 3.884], [3.977, 11.289, 1.083], [6.837, 1.253, 4.599], [3.772, 2.589, 6.949], [7.84, 5.371, 0.065], [2.256, 1.042, 0.064]], "O": [[5.174, 8.025, 10.798], [6.158, 10.272, 6.554], [7.077, 6.408, 3.517], [11.245, 1.213, 2.332], [11.318, 6.096, 1.703], [9.734, 8.885, 5.787], [4.793, 0.542, 1.948], [7.122, 6.475, 0.438], [4.574, 5.728, 0.401], [7.194, 4.322, 10.879], [4.702, 3.529, 6.619], [7.572, 9.354, 0.503], [0.77, 10.095, 2.434], [10.681, 4.514, 6.885], [0.327, 6.833, 5.96], [6.476, 10.19, 9.968], [3.5, 5.765, 6.82], [6.148, 5.581, 5.896], [11.109, 3.586, 1.095], [8.7, 6.428, 5.516], [3.21, 1.268, 10.507], [9.812, 1.517, 0.195], [2.401, 3.047, 3.754], [1.981, 6.18, 0.03], [10.746, 11.047, 6.914], [2.401, 7.439, 4.995], [8.225, 0.198, 7.448], [3.072, 3.822, 10.671], [9.254, 4.644, 2.654], [7.713, 0.161, 4.74], [5.938, 8.313, 4.798], [1.128, 5.786, 8.195], [7.349, 11.266, 1.839], [0.828, 2.576, 5.862], [7.44, 9.082, 2.844], [2.527, 7.931, 7.995], [3.336, 2.509, 8.246], [0.884, 9.484, 5.515], [10.122, 1.091, 9.015], [9.762, 2.109, 6.593], [2.632, 0.225, 1.093], [1.747, 7.969, 1.992], [4.072, 9.781, 9.035], [5.393, 7.682, 2.058], [5.064, 8.069, 7.313], [6.298, 1.49, 5.872], [5.348, 2.714, 9.931], [6.495, 1.836, 3.434], [7.799, 1.895, 9.979], [1.582, 0.613, 4.206], [8.702, 10.836, 10.454], [10.565, 10.961, 4.28], [4.433, 10.328, 0.244], [1.034, 1.618, 11.391], [9.21, 5.336, 0.226], [3.552, 5.96, 9.372], [1.508, 5.24, 4.784], [6.531, 2.199, 0.861], [9.977, 6.956, 7.72], [8.014, 4.15, 4.59], [7.608, 8.155, 7.038], [2.73, 9.478, 3.594], [3.233, 1.776, 5.979], [3.342, 9.688, 6.283], [10.304, 3.506, 4.422], [2.419, 5.38, 2.385], [4.115, 4.949, 4.409]], "Si": [[3.745, 2.619, 9.804], [7.432, 5.629, 4.894], [11.166, 1.983, 0.92], [1.496, 6.435, 1.554], [3.294, 5.414, 10.863], [2.018, 1.984, 4.936], [11.214, 5.987, 7.249], [6.316, 1.094, 2.004], [2.378, 9.071, 5.128], [2.667, 6.322, 8.091], [4.636, 4.985, 5.953], [10.753, 3.201, 5.95], [5.586, 6.988, 0.581], [9.05, 7.628, 6.541], [6.72, 2.795, 10.769], [9.748, 0.773, 7.481], [3.747, 8.941, 7.684], [5.013, 9.571, 10.351], [10.24, 4.919, 1.401], [7.121, 0.117, 6.296], [10.805, 10.078, 5.621], [6.446, 7.882, 3.296], [2.65, 4.643, 3.791], [9.101, 0.986, 10.263], [6.226, 8.664, 6.367], [0.364, 0.032, 3.286]]}}, "run_times": ["melt and quench on the learned potential PET-MAD-S 1.6, 6 runs (100 to 103 atoms): 3,117 to 4,830 s each on 4 vCPUs (AMD EPYC, Intel Xeon).", "r²SCAN+rVV10 relaxation in VASP, 6 runs (100 to 103 atoms): 241 to 648 s each on 16 vCPUs (AMD EPYC, Intel Xeon).", "r²SCAN response to a field in VASP, 4 runs (100 to 103 atoms): 569 to 1,687 s each on 16 vCPUs (AMD EPYC, Intel Xeon).", "r²SCAN response to a field in VASP (again, by damped steps, as the Born charges had missed their sum rule), 3 runs (100 to 103 atoms): 1,011 to 1,129 s each on 16 vCPUs (Intel Xeon).", "r²SCAN+rVV10 force constants in VASP, 4 runs (100 to 103 atoms): 409 to 739 s each on 16 vCPUs (AMD EPYC, Intel Xeon).", "r²SCAN+rVV10 elastic constants in VASP, 6 runs (100 to 103 atoms): 703 to 1,034 s each on 16 vCPUs (AMD EPYC, Intel Xeon).", "HSE06 levels in VASP, 4 runs (100 to 103 atoms): 112 to 147 s each on 16 vCPUs (AMD EPYC, Intel Xeon).", "r²SCAN optical spectrum in VASP, 4 runs (100 to 103 atoms): 348 to 717 s each on 16 vCPUs (AMD EPYC, Intel Xeon)."]}